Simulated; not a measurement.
{"material": "V(110) on MgF₂(100) (rutile structure)", "family": "metal films on oxides and halides", "design": {"metal": "V(110)", "substrate": "MgF2(100)"}, "interface": "V(110) on MgF₂(100) (rutile structure)", "metal_structure": "bcc", "model": "A clean film on a clean face, at 0 K. It is strained to a common cell with at least six of its atoms to a layer, and never to a smaller one or a multiple of that, even where the two lattices match, so it usually meets the face at many different sites. The work of adhesion is the work to part them, or twice the metal's surface energy if that is less. The contact angle follows from it by the Young–Dupré equation.", "method": "r²SCAN+rVV10 with PAW at 450 eV, in the DFT code. The learned potential PET-MAD searched for the face's reconstruction and the film's placing, and DFT relaxed the lowest that it found, with the ceramic's lower half held and the film's outer layers rigid. There is no dipole correction. Each material's crystal and surface energy, and an insulator's band edges, were calculated once beforehand, and aren't among this design's timed runs.", "check_against_measurements": {"summary": "The work of adhesion was compared with published wetting, mostly read at second hand (Harding 1970, Ogino 1973, Li 1992, Gladkikh 2015, and others). Nearly all is of liquid drops, whose works were divided by 0.78, the median ratio of the liquids' measured tensions to the calculated surface energies. On 46 pairs, changes were 0.73 J/m² off, against 0.84 for predicting none, but changes of substrate alone were no better than predicting none, and Fe, Co and Ni on silica came out about 1 J/m² too low. So the least change is supported only for a change of metal. A single contact angle, fitted to all pairs, does better, at 0.60. Pairs that reacted in the laboratory were left out, though some are allowed here, such as Ti on MgO. The angle was not scored, and the height and the barrier are unchecked. Three pairs that were found later, on Y₂O₃ and BaTiO₃, were missed by 0.4 to 0.6 J/m², and leave those figures nearly as they are. Only 16 of the listed crystals were compared, so the rest are unchecked, as are films of Sb, Bi and compounds.", "properties": {"work of adhesion": {"bar": "missed, with an error in a change of 0.73 J/m² where at most 0.45 was allowed, and 73% of signs right where 80% were needed", "least_change_taken_as_resolved": "0.8 J/m²"}}, "failed": {"a work of adhesion's change between two substrates": "an error in a change of 0.68 J/m², against a bar of 0.45 and 0.60 for predicting no change"}}, "work_of_adhesion_J_per_m2": 0.84, "work_to_part_J_per_m2": 0.84, "work_to_part_before_sides_relax_J_per_m2": 1.48, "work_to_part_by_PET_MAD_J_per_m2": 0.56, "given_back_as_sides_relax_J_per_m2": {"film": 0.19, "ceramic": 0.45}, "contact_angle_degrees": 135, "metal_surface_energy_J_per_m2": 2.92, "ceramic_surface_energy_mean_of_both_faces_J_per_m2": 1.01, "first_layer_above_highest_ceramic_atom_angstrom": 1.87, "first_layer_to_nearest_ceramic_atom": {"V–F": {"least_angstrom": 2.03, "mean_angstrom": 2.51, "film_atoms": 9, "film_atoms_near_the_least": 6, "near_means_within_angstrom": 0.35}, "V–Mg": {"least_angstrom": 2.9, "mean_angstrom": 3.22, "film_atoms": 9, "film_atoms_near_the_least": 5, "near_means_within_angstrom": 0.35}}, "in_the_top_angstrom_of_a_cell_of_the_bare_face": "1 F and 1 Mg", "area_angstrom2": 56.0, "film_principal_strains": [0.0315, -0.0374], "angle_as_laid_between_film_shortest_in_plane_bond_and_face_shortest_repeat_degrees": 37.2, "k_mesh": [4, 4, 1], "electron_barrier_with_HSE06_edges_eV": 2.56, "ceramic_HSE06_gap_on_its_mesh_eV": 9.54, "barrier_range_over_the_middle_atoms_eV": 0.12, "barrier_definition": "The bulk's HSE06 conduction edge, lined up on the electrostatic potential at the slab's middle atoms, less the slab's r²SCAN+rVV10 Fermi level. The range is the span of those atoms' line-ups. That span is between single sites of a thin, relaxed slab, and isn't the mean's error. In 173 test designs the innermost atoms alone moved the mean by at most about 0.25 eV.", "bulk_HSE06_and_r2SCAN_edges_seconds_on_16_CPUs": 7, "structure_relaxed_by_PET_MAD": {"cell_angstrom": [[-4.604, 6.076, 0.0], [-4.604, -6.076, 0.0], [0.0, 0.0, 28.027]], "elements": ["F", "F", "F", "F", "Mg", "Mg", "Mg", "Mg", "F", "F", "F", "F", "F", "F", "F", "F", "Mg", "Mg", "Mg", "Mg", "F", "F", "F", "F", "F", "F", "F", "F", "Mg", "Mg", "Mg", "Mg", "F", "F", "F", "F", "F", "F", "F", "F", "Mg", "Mg", "Mg", "Mg", "F", "F", "F", "F", "V", "V", "V", "V", "V", "V", "V", "V", "V", "V", "V", "V", "V", "V", "V", "V", "V", "V", "V", "V", "V", "V", "V", "V", "V", "V", "V", "V", "V", "V", "V", "V", "V", "V", "V", "V"], "positions_angstrom": [[-2.977, 3.035, 5.5], [-2.977, -0.003, 5.5], [-7.582, -0.003, 5.5], [-2.977, -3.041, 5.5], [-6.971, -1.522, 6.459], [-2.367, 1.516, 6.459], [-6.971, 1.516, 6.459], [-2.367, -1.522, 6.459], [-5.902, -3.04, 7.314], [-1.298, -0.002, 7.314], [-5.902, -0.002, 7.314], [-5.902, 3.036, 7.314], [-3.661, 4.556, 7.907], [-3.661, 1.518, 7.907], [-3.661, -4.559, 7.907], [-3.661, -1.52, 7.907], [-4.603, -3.039, 8.783], [-9.207, -0.001, 8.783], [-4.603, -0.001, 8.783], [-4.603, 3.037, 8.783], [-5.513, -1.519, 9.692], [-5.513, -4.557, 9.692], [-5.513, 1.519, 9.692], [-5.513, 4.557, 9.692], [-3.239, 3.041, 10.244], [-3.251, 0.001, 10.254], [-7.841, -0.007, 10.246], [-3.236, -3.028, 10.244], [-6.884, -1.526, 11.091], [-2.298, 1.528, 11.083], [-6.896, 1.521, 11.07], [-2.276, -1.509, 11.098], [-5.947, -3.051, 12.002], [-1.316, 0.044, 11.94], [-5.959, 0.006, 11.995], [-5.959, 3.017, 11.999], [-3.626, 4.536, 12.592], [-3.648, 1.536, 12.612], [-3.629, -4.552, 12.579], [-3.62, -1.506, 12.6], [-4.574, -3.055, 13.416], [0.037, -0.008, 13.389], [-4.599, 0.013, 13.401], [-4.639, 3.073, 13.461], [-5.619, -1.547, 14.187], [-5.669, -4.602, 14.299], [-5.688, 1.466, 14.303], [-5.844, 4.685, 14.023], [-8.034, -1.673, 16.272], [-10.475, -1.128, 15.985], [-6.573, 0.496, 16.072], [-9.074, 1.081, 16.17], [-11.519, 1.807, 16.062], [-9.445, -3.802, 16.232], [-7.534, 3.078, 16.346], [-10.042, 3.9, 16.133], [-8.321, 5.778, 16.458], [-7.437, -3.003, 18.256], [-10.009, -2.333, 18.247], [-5.942, -0.953, 18.221], [-8.51, -0.31, 18.243], [-11.008, 0.387, 18.23], [-4.386, 1.078, 18.285], [-6.964, 1.693, 18.241], [-9.522, 2.408, 18.239], [-7.963, 4.415, 18.308], [-7.97, -1.652, 20.423], [-10.528, -0.977, 20.423], [-6.436, 0.373, 20.423], [-8.993, 1.048, 20.423], [-11.551, 1.724, 20.423], [-9.505, -3.678, 20.423], [-7.459, 3.074, 20.423], [-10.017, 3.749, 20.423], [-8.482, 5.774, 20.423], [-7.459, -3.002, 22.527], [-10.016, -2.327, 22.527], [-5.924, -0.977, 22.527], [-8.482, -0.302, 22.527], [-11.04, 0.373, 22.527], [-4.389, 1.048, 22.527], [-6.947, 1.724, 22.527], [-9.505, 2.399, 22.527], [-7.97, 4.424, 22.527]]}, "structure_relaxed_by_DFT": {"cell_angstrom": [[-4.604, 6.076, 0.0], [-4.604, -6.076, 0.0], [0.0, 0.0, 28.027]], "elements": ["F", "F", "F", "F", "Mg", "Mg", "Mg", "Mg", "F", "F", "F", "F", "F", "F", "F", "F", "Mg", "Mg", "Mg", "Mg", "F", "F", "F", "F", "F", "F", "F", "F", "Mg", "Mg", "Mg", "Mg", "F", "F", "F", "F", "F", "F", "F", "F", "Mg", "Mg", "Mg", "Mg", "F", "F", "F", "F", "V", "V", "V", "V", "V", "V", "V", "V", "V", "V", "V", "V", "V", "V", "V", "V", "V", "V", "V", "V", "V", "V", "V", "V", "V", "V", "V", "V", "V", "V", "V", "V", "V", "V", "V", "V"], "positions_angstrom": [[-2.977, 3.035, 5.5], [-2.977, -0.003, 5.5], [-7.582, -0.003, 5.5], [-2.977, -3.041, 5.5], [-6.971, -1.522, 6.459], [-2.367, 1.516, 6.459], [-6.971, 1.516, 6.459], [-2.367, -1.522, 6.459], [-5.902, -3.04, 7.314], [-1.298, -0.002, 7.314], [-5.902, -0.002, 7.314], [-5.902, 3.036, 7.314], [-3.661, 4.556, 7.907], [-3.661, 1.518, 7.907], [-3.661, -4.559, 7.907], [-3.661, -1.52, 7.907], [-4.603, -3.039, 8.783], [-9.207, -0.001, 8.783], [-4.603, -0.001, 8.783], [-4.603, 3.037, 8.783], [-5.513, -1.519, 9.692], [-5.513, -4.557, 9.692], [-5.513, 1.519, 9.692], [-5.513, 4.557, 9.692], [-3.219, 3.045, 10.209], [-3.235, -0.003, 10.218], [-7.823, -0.009, 10.215], [-3.221, -3.034, 10.212], [-6.88, -1.525, 11.113], [-2.311, 1.526, 11.095], [-6.899, 1.515, 11.091], [-2.285, -1.516, 11.113], [-5.956, -3.059, 11.993], [-1.336, 0.037, 11.923], [-5.958, 0.007, 11.988], [-5.962, 3.014, 11.976], [-3.654, 4.543, 12.541], [-3.682, 1.531, 12.559], [-3.668, -4.554, 12.534], [-3.658, -1.52, 12.555], [-4.587, -3.056, 13.429], [0.016, -0.01, 13.363], [-4.586, 0.002, 13.425], [-4.635, 3.068, 13.44], [-5.668, -1.531, 14.192], [-5.651, -4.623, 14.328], [-5.677, 1.46, 14.317], [-5.81, 4.653, 14.025], [-8.062, -1.668, 16.25], [-10.47, -1.141, 16.033], [-6.642, 0.49, 16.061], [-9.053, 1.095, 16.176], [-11.557, 1.772, 16.108], [-9.379, -3.839, 16.213], [-7.534, 3.078, 16.312], [-10.0, 3.902, 16.143], [-8.335, 5.747, 16.47], [-7.441, -2.998, 18.25], [-9.989, -2.349, 18.237], [-5.961, -0.949, 18.173], [-8.52, -0.306, 18.246], [-11.014, 0.372, 18.229], [-4.37, 1.072, 18.284], [-6.982, 1.699, 18.221], [-9.525, 2.417, 18.249], [-7.958, 4.391, 18.309], [-7.974, -1.651, 20.34], [-10.532, -0.976, 20.34], [-6.439, 0.374, 20.34], [-8.997, 1.05, 20.34], [-11.555, 1.725, 20.34], [-9.508, -3.677, 20.34], [-7.462, 3.075, 20.34], [-10.02, 3.75, 20.34], [-8.485, 5.776, 20.34], [-7.462, -3.001, 22.444], [-10.02, -2.326, 22.444], [-5.927, -0.976, 22.444], [-8.485, -0.301, 22.444], [-11.043, 0.374, 22.444], [-4.393, 1.05, 22.444], [-6.95, 1.725, 22.444], [-9.508, 2.4, 22.444], [-7.974, 4.425, 22.444]]}, "run_times": ["search of a film's placings with PET-MAD (84 atoms): 79 s on 16 vCPUs (AMD EPYC).", "r²SCAN+rVV10 relaxation of a slab, 5 runs (36 to 84 atoms): 28 to 541 s each on 16 vCPUs (AMD EPYC, Intel Xeon).", "r²SCAN+rVV10 levels of a slab (84 atoms): 47 s on 16 vCPUs (AMD EPYC)."]}